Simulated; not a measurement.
{"formula": "Na2GaRhO4", "space_group": "P2/m", "property": "electric field gradients and quadrupole couplings", "method": {"name": "r²SCAN", "program": "dft", "known_error": "In our tests on 74 crystals, 83 quadrupole couplings of various elements lay typically 10% from the measured ones, and within 25% four times in five, though small ones can be far off."}, "notes": ["The gradients are for atoms at rest. Vzz is the tensor's principal value of largest size. A coupling is the size of eQVzz/h, for the isotope's tabulated quadrupole moment Q (Stone, IAEA, INDC(NDS)-0833, 2021). A site's number counts its element's sites in the structure's order.", "The remaining notes are on the crystal's structure and ground state.", "In our tests on compounds of Rh, Ir, Pd, Pt or Au with oxygen or a halogen, the gap in r²SCAN was typically 30 to 50% narrower than HSE06's, which may itself be too wide."], "caution": "Some of these results are doubtful; see the notes after them.", "structure": {"cell": {"a": 5.274, "b": 3.042, "c": 5.51, "beta": 108.42}, "sites": [["Na", "1a", 0, 0, 0], ["Na", "1e", 0.5, 0.5, 0], ["Ga", "1f", 0, 0.5, 0.5], ["Rh", "1g", 0.5, 0, 0.5], ["O", "2m", 0.227, 0, 0.7015], ["O", "2n", 0.258, 0.5, 0.3018]], "relaxed_in": "r²SCAN", "starting_structure": "a calculated one from the Alexandria database"}, "values": {"sites": {"Na1": {"Vzz_1e21_V_per_m2": -0.92, "asymmetry": 0.21, "isotope": "23Na", "quadrupole_coupling_size_MHz": 2.32, "highest_NQR_line_MHz": 1.17}, "Na2": {"Vzz_1e21_V_per_m2": -0.91, "asymmetry": 0.33, "isotope": "23Na", "quadrupole_coupling_size_MHz": 2.29, "highest_NQR_line_MHz": 1.17}, "Ga": {"Vzz_1e21_V_per_m2": 3.17, "asymmetry": 0.43, "Vzz_axis": "at 70° to its shortest bond (to O)", "isotope": "69Ga", "quadrupole_coupling_size_MHz": 13.1, "highest_NQR_line_MHz": 6.76}, "Rh": {"Vzz_1e21_V_per_m2": -2.23, "asymmetry": 0.93}, "O1": {"Vzz_1e21_V_per_m2": -4.57, "asymmetry": 0.96, "isotope": "17O", "quadrupole_coupling_size_MHz": 2.83, "highest_NQR_line_MHz": 0.753}, "O2": {"Vzz_1e21_V_per_m2": -5.02, "asymmetry": 0.25, "isotope": "17O", "quadrupole_coupling_size_MHz": 3.11, "highest_NQR_line_MHz": 0.922}}}, "ground_state": {"method": "r²SCAN", "program": "dft", "energy_above_hull_meV_per_atom": 2, "magnetic_order": "none"}, "notes_on_the_results": {"notes": ["By Löwdin's projections, Ga's p orbital along the axis of Vzz holds 0.45 electrons, and the two across it 0.45 each on average. These counts move charge from anions to cations, so they compare only between sites with like neighbours, and to about 0.03 electron. In our tests an imbalance of under 0.2 electron followed the gradient poorly.", "Where the asymmetry is near 1, Vzz's sign and axis say little."]}, "run_times": {"this_property": ["r²SCAN single point with electric field gradients (8 atoms, 420 k-points): 10 s on 4 vCPUs (Intel Xeon).", "r²SCAN single point (8 atoms, 420 k-points): 15 s on 4 vCPUs (Intel Xeon).", "Together these used 1.7 vCPU-minutes."]}}